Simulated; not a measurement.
{"formula": "Sr2YAlS5", "space_group": "Cmc2_1", "property": "relaxed structure and formation energy", "method": {"name": "r²SCAN", "program": "dft", "known_error": "On compounds other than oxides and halides in our tests, it missed measured formation enthalpies by 0.06 eV per atom and volumes by 1.6% on average. Its competing phases and elements may have used any of our builds. Put on one zero, their energies agreed within 0.13 meV per atom in nine of ten, but about one magnetic run in fifty ended in another state."}, "notes": ["A learned potential took the relaxation's first steps, and DFT finished it. No distortion of lower symmetry was looked for, except any that an order of spins or orbitals brings, so the crystal may be unstable against one.", "The hull is built from a list of measured and predicted phases of these elements, in the same method. Most of those were relaxed by a learned potential and then loosely by DFT, which in a few left the potential's cell as it was.", "In our tests the cohesive energies of 22 transition metals missed by 0.4 eV per atom on average, and a compound carries its elements' errors in proportion.", "A label such as Sr1 counts that element's sites, in the structure's order.", "Our list of phases has no other structure of this formula, so none was compared.", "The gap in r²SCAN is typically 20 to 30% too narrow, by our tests."], "values": {"formation_energy_eV_per_atom": -2.147, "energy_above_hull_meV_per_atom": 20, "cohesive_energy_eV_per_atom": 5.04, "band_gap_eV": 2.57, "gap_is_direct": false, "least_direct_gap_eV": 2.74, "density_g_per_cm3": 3.47, "volume_Å3_per_atom": 24.03, "magnetic_order": "none", "dimensions_of_bonding": 3, "is_polar": true, "nearest_neighbours_Å": {"Al–S": 2.19, "Y–S": 2.63, "Sr–S": 2.98}, "neighbours": {"Sr1": "8 S at 2.98 to 3.38 Å", "Sr2": "7 S (6 at 3.00 to 3.07 and 1 at 3.47 Å) [1 more S at 3.88 Å]", "Y": "6 S at 2.63 to 2.90 Å [YS₆ octahedron, uneven bonds, angles 80 to 95°]", "Al": "4 S (1 at 2.19, 1 at 2.29 and 2 at 2.33 Å) [AlS₄ tetrahedron, angles 101 to 116°]", "S1": "2 Al at 2.33 Å (116° apart), 1 Y at 2.90 Å and 1 Sr at 3.38 Å", "S2": "2 Y at 2.68 Å (95° apart) and 3 Sr (2 at 3.07 and 1 at 3.16 Å)", "S3": "1 Al at 2.29 Å, 2 Y at 2.79 Å and 3 Sr (2 at 3.32 and 1 at 3.47 Å)", "S4": "1 Y at 2.63 Å and 4 Sr (2 at 2.98 and 2 at 3.00 Å)", "S5": "1 Al at 2.19 Å and 4 Sr (2 at 3.02 and 2 at 3.08 Å)"}, "shortest_distances_of_other_pairs_Å": {"Y–Al": 3.54, "Sr–Al": 3.79, "Sr–Sr": 3.94, "Y–Y": 3.94, "Al–Al": 3.94, "Sr–Y": 3.96}, "lowest_mixture_of_other_formulas": [{"formula": "SrAl2S4", "space_group": "Fddd", "share_of_atoms": 0.389, "formation_energy_eV_per_atom": -1.702, "structure_is_from": "the Materials Project"}, {"formula": "SrY2S4", "space_group": "Pnma", "share_of_atoms": 0.389, "formation_energy_eV_per_atom": -2.462, "structure_is_from": "the Materials Project"}, {"formula": "SrS", "space_group": "Fm-3m", "share_of_atoms": 0.222, "formation_energy_eV_per_atom": -2.464, "structure_is_from": "the Materials Project"}], "energy_above_that_mixture_meV_per_atom": 20}, "structure": {"cell": {"a": 3.943, "b": 17.657, "c": 12.423}, "sites": [["Sr", "4a", 0, 0.1146, 0], ["Sr", "4a", 0, 0.1262, 0.3548], ["Y", "4a", 0, 0.2066, 0.6523], ["Al", "4a", 0, 0.4437, 0.253], ["S", "4a", 0, 0.0427, 0.6549], ["S", "4a", 0, 0.2935, 0.0056], ["S", "4a", 0, 0.3196, 0.3066], ["S", "4a", 0, 0.3547, 0.6745], ["S", "4a", 0, 0.4975, 0.9086]], "relaxed_in": "r²SCAN", "before_relaxation": {"source": "a calculated one from the Alexandria database", "space_group": "Cmc2_1", "cell": {"a": 3.955, "b": 17.748, "c": 12.478}, "sites": [["Sr", "4a", 0, 0.1151, 0], ["Sr", "4a", 0, 0.1255, 0.355], ["Y", "4a", 0, 0.2071, 0.6525], ["Al", "4a", 0, 0.443, 0.2526], ["S", "4a", 0, 0.0433, 0.6537], ["S", "4a", 0, 0.2936, 0.0057], ["S", "4a", 0, 0.3191, 0.3069], ["S", "4a", 0, 0.3552, 0.6745], ["S", "4a", 0, 0.498, 0.9084]]}}, "notes_on_the_results": {"notes": ["Through its 8 S, Sr1 shares faces with 2 Sr, edges with 4 Sr, 3 Y and 2 Al, and corners with 4 Sr, 3 Y and 2 Al. Through its 7 S, Sr2 shares faces with 2 Sr, edges with 4 Sr and 3 Y, and corners with 4 Sr, 2 Y and 3 Al. Through its 6 S, Y shares edges with 6 Sr, 2 Y and 2 Al, and corners with 5 Sr. Through its 4 S, Al shares edges with 2 Sr and 2 Y, and corners with 5 Sr and 2 Al (Al–S–Al 116°).", "The formation energy is relative to fcc Sr (ferromagnetic in r²SCAN, unlike the real metal; the moments lower that metal by about 8 meV per Sr atom), hcp Y (ferromagnetic in r²SCAN, unlike the real metal; the moments lower that metal by about 40 meV per Y atom), fcc Al and orthorhombic S₈.", "No moments survive from a start with parallel spins.", "The band gap is indirect, from Γ to the zone-boundary point k = (0, 1, 0). The least direct gap lies at Γ. Here k is in the reciprocal axes of the conventional cell."]}, "run_times": {"relaxation_and_ground_state": ["The learned potential PET-MAD, first guess at the structure, which DFT may not use (18 atoms): 12 s on 4 vCPUs (Intel Xeon).", "r²SCAN single point, 2 runs (18 atoms): 33 s (24 k-points, spin-polarised) and 36 s (120 k-points) on 4 vCPUs (AMD EPYC).", "r²SCAN relaxation (18 atoms, 24 k-points, 7 steps): 43 s on 4 vCPUs (AMD EPYC).", "r²SCAN single point with band energies (18 atoms, 24 k-points, bands at 48 k-points): 18 s on 16 vCPUs (AMD EPYC).", "r²SCAN single point with band energies (18 atoms, 24 k-points, bands at 8 k-points): 19 s on 4 vCPUs (AMD EPYC).", "Together these used 14 vCPU-minutes."]}}